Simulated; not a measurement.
{"formula": "Sr2NbMoO6", "space_group": "C2/m", "property": "band gap", "method": {"name": "HSE06, without phonons or spin–orbit coupling", "program": "dft", "known_error": "In our one test on a magnet of a 4d or 5d metal HSE06's gap was about 2 eV wider than the measured one, and in 44 magnetic insulators of 3d metals it missed by 0.7 eV on average."}, "notes": ["Whether the gap is direct is judged in the zone of the magnetic cell, which is twice as large as the crystal's primitive cell and folds its bands.", "An atomic sphere holds only a third to three quarters of a 4d or 5d ion's spin.", "The remaining notes are on the crystal's structure and ground state.", "A non-collinear magnetic order, of which none was calculated, may be lower.", "The gap in r²SCAN+U may be too narrow, but a U on Mo or W can also open a gap in a crystal that is really a metal.", "r²SCAN+U can choose the wrong magnetic order, or give one to a crystal that really has none."], "caution": "Some of these results are doubtful; see the notes after them.", "values": {"band_gap_eV": 1.44, "gap_type": "indirect", "least_direct_gap_eV": 1.85, "sizes_of_the_largest_moments_within_atomic_spheres_μB": {"Mo": 1.58}}, "structure": {"cell": {"a": 9.859, "b": 5.691, "c": 5.743, "beta": 125.45}, "sites": [["Sr", "4i", 0.25, 0, 0.7558], ["Nb", "2a", 0, 0, 0], ["Mo", "2d", 0, 0.5, 0.5], ["O", "4i", 0.2423, 0, 0.3087], ["O", "8j", 0.0356, 0.2443, 0.7937]], "relaxed_in": "r²SCAN+U (U = 2.7 eV on Mo)", "starting_structure": "a calculated one, made by putting other elements into a structure from the Materials Project or the Crystallography Open Database and relaxing it with the learned potential PET-OMat"}, "ground_state": {"method": "r²SCAN+U", "program": "dft", "energy_above_hull_meV_per_atom": 0, "band_gap_eV": 1.61, "magnetic_order": "antiferromagnetic"}, "notes_on_the_results": {"notes": ["HSE06 can hold up moments and open a false gap in a compound of a 4d or 5d metal that is really a metal, as many ruthenates and molybdates are.", "The remaining notes are on the crystal's structure and ground state.", "The lowest calculated mixture of competing phases rests on the fitted energy of Mo, with which that metal's compounds are usually off by 0.1 eV for each of its atoms, and seldom by over 0.3. Alloys and other metal-rich compounds of Mo are left out in r²SCAN+U, and one of them might lower the mixture.", "In its magnetic order, a distortion shifts atoms by up to 0.04 Å, which is averaged out in the structure that is given."]}, "run_times": {"this_property": ["HSE06 single point with band energies (20 atoms, 36 k-points, bands at 6 k-points, spin-polarised): 52 s on 16 vCPUs (AMD EPYC).", "PBEsol+U single point (20 atoms, 12 k-points, spin-polarised): 8 s on 4 vCPUs (AMD EPYC).", "HSE06 single point (20 atoms, 36 k-points, spin-polarised): 3.5 min on 16 vCPUs (AMD EPYC).", "Together these used 71 vCPU-minutes."]}}